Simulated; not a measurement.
{"formula": "Pd2MnAl", "space_group": "P4/mmm", "property": "electric field gradients and quadrupole couplings", "method": {"name": "r²SCAN", "program": "our DFT code", "known_error": "In our tests on 74 crystals, none a known magnet or with a U, 83 quadrupole couplings lay typically 10% from the measured ones, but small ones can be far off, and in four salts with nearly degenerate d orbitals Fe's Mössbauer splittings were mostly 1.6 to 3 times too large."}, "notes": ["The gradients are for atoms at rest. Vzz is the tensor's principal value of largest size. A coupling is the size of eQVzz/h, for the isotope's tabulated quadrupole moment Q (Stone, IAEA, INDC(NDS)-0833, 2021).", "The gradient at Pd is what is left of large parts that cancel. In our repeats of gradients over 0.3 × 10²¹ V/m² that passed our other checks, our DFT code's and VASP's sizes differed by over a quarter at 3 of 36 sites of Pd and 12 of 55 of Pt.", "The gradients are those of the magnetic state, whose order, uneven filling of the orbitals or slight distortion can give a site a gradient or an asymmetry that the structure's symmetry forbids. Where it makes a site's atoms differ, the largest is given. An NQR line leaves out the hyperfine field of that order, which would split it.", "The remaining notes are on the crystal's structure and ground state.", "r²SCAN can give a metal moments that are too large, or that the real one lacks, and can choose the wrong order."], "caution": "Some of these results are doubtful; see the notes after them.", "values": {"sites": {"Pd": {"Vzz_1e21_V_per_m2": -2.51, "asymmetry": 0.33, "isotope": "105Pd", "quadrupole_coupling_size_MHz": 40.0, "highest_NQR_line_MHz": 11.8}, "Mn": {"Vzz_1e21_V_per_m2": 2.05, "asymmetry": 0.0, "isotope": "55Mn", "quadrupole_coupling_size_MHz": 16.4, "highest_NQR_line_MHz": 4.92}, "Al": {"Vzz_1e21_V_per_m2": 0.74, "asymmetry": 0.0, "Vzz_axis": "along c (towards a neighbouring Al)", "isotope": "27Al", "quadrupole_coupling_size_MHz": 2.62, "highest_NQR_line_MHz": 0.786}}}, "structure": {"cell": {"a": 4.461, "c": 2.925}, "sites": [["Pd", "2e", 0, 0.5, 0.5], ["Mn", "1a", 0, 0, 0], ["Al", "1c", 0.5, 0.5, 0]], "relaxed_in": "r²SCAN", "starting_structure": "a calculated one from the Alexandria database"}, "ground_state": {"method": "r²SCAN", "program": "our DFT code", "energy_above_hull_meV_per_atom": 29, "magnetic_order": "antiferromagnetic"}, "notes_on_the_results": {"notes": ["By Löwdin's projections, Al's p orbital along the axis of Vzz holds 0.73 electrons, and the two across it 0.90 each on average. These counts move charge from anions to cations, so they compare only between sites with like neighbours, and to about 0.03 electron. In our tests an imbalance of under 0.2 electron followed the gradient poorly.", "At Pd and Mn, a coarser mesh of k-points may change the gradient by up to a quarter, or by 0.04 × 10²¹ V/m² where it is small.", "The remaining notes are on the crystal's structure and ground state.", "The crystal's relaxation moved far from the starting structure.", "Another structure of this formula, one from the Materials Project in space group Fm-3m, lies 12 meV per atom below the crystal."]}, "run_times": {"this_property": ["Our DFT code, r²SCAN single point with electric field gradients, 2 runs (8 atoms, spin-polarised): 13 s (1,568 k-points) and 73 s (3,240 k-points) on 16 vCPUs.", "Our DFT code, r²SCAN single point (8 atoms, 768 k-points, spin-polarised): 1.7 min on 4 vCPUs (Intel Xeon).", "Together these used 30 vCPU-minutes."]}}